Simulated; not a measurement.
{"material": "amorphous Si₅₄Ba₂₃Zr₂₃ oxynitride with 40% N", "family": "silicate glasses and oxynitrides", "design": {"base": "Si", "second": "Zr", "second_percent": 23, "third": "Ba", "third_percent": 23, "fourth": null, "fourth_percent": 0, "nitrogen": 40}, "nominal_atomic_percent": {"Ba": 9.29, "N": 23.84, "O": 35.76, "Si": 21.82, "Zr": 9.29}, "method": "One cell of this glass, which learned potentials quenched from the melt and DFT then relaxed. One cell's values scatter about the glass's. Springs kept the hot anions from pairing. So fast a quench leaves more disorder than a real glass has, and the composition may really crystallise or unmix. VASP then calculated the cells in r²SCAN+rVV10 at one k-point, without spin. A cell counts as relaxed if no force is over 0.15 eV/Å. A learned potential proposes how the ions follow a strain or a field, and directions in which it slides are pinned. That can leave one cell's modulus a fifth too high. The moduli are Voigt's averages, an upper bound. Neighbours are counted within 1.32 times the cation's usual distance to its three nearest anions, and their means are over the cations. The mean bond length averages each kind of bond's median. The formation energy is from the elements' crystals and molecules, whose runs had their own cutoff and k-meshes, with no correction. The electrons' responses are plain r²SCAN's. The spectrum is of independent electrons on a finer mesh, with the empty bands raised by HSE06's shift. Tauc's line is fitted where α is 30,000 to 200,000 per cm, and no gap is given where it ends well below the cells' lowest transitions. The index is at 633 nm, from ε∞ in a finite field, with that spectrum's dispersion.", "check_against_measurements": {"summary": "Against measurements on dense films and bulk glasses of oxides and oxynitrides, this method's mean error, and its root-mean-square error in a change, were: density 1% low and 5% (45 cases); Young's modulus 18% low and 21% (29 cases); index 1% high and 3% (34 cases); dielectric constant κ 3% low and 37% (76 cases); Tauc gap 13% low and 23% (31 cases, and 1 with no value). Over amorphous materials of all sorts, they were 1% high and 2% for 50 bond lengths, and 1% high and 13% for 53 coordination numbers. No formation energy or thermal conductivity was compared.", "properties": {"density": {"bar": "met", "least_change_taken_as_resolved": "12%"}, "Young's modulus": {"bar": "missed, with an error in a change of 21% (23% among films), against a bar of 11% and 64% for predicting no change", "least_change_taken_as_resolved": "26%"}, "refractive index": {"bar": "missed, with an error in a change of 4.1% among films, against a bar of 3.5% and 19% for predicting no change", "least_change_taken_as_resolved": "7%"}, "dielectric constant κ": {"bar": "missed, with an error in a change of 37% (45% among films), against a bar of 15% and 90% for predicting no change", "least_change_taken_as_resolved": "45%"}, "Tauc gap": {"bar": "missed, with an error in a change of 23%, against a bar of 9% and 39% for predicting no change", "least_change_taken_as_resolved": "26%"}, "mean bond length": {"bar": "missed, with an error in a change of 2.7% among films, against a bar of 2% and 22% for predicting no change", "least_change_taken_as_resolved": "4%"}, "mean coordination number": {"bar": "missed, with an error in a change of 13% (15% among films), against a bar of 10% and 69% for predicting no change", "least_change_taken_as_resolved": "17%"}}}, "atoms_in_the_cell": {"Ba": 9, "N": 24, "O": 37, "Si": 22, "Zr": 10}, "density_g_per_cm3": 3.999, "youngs_modulus_gpa": 99.914, "mean_coordination": 5.146, "mean_bond_length_angstrom": 2.166, "formation_energy_ev_per_atom": -2.457, "bulk_modulus_gpa": 65.713, "shear_modulus_gpa": 40.075, "failures": [], "structure_from_the_learned_potential": {"cubic_cell_side_angstrom": 11.547, "positions_angstrom": {"Ba": [[1.14, 3.085, 5.316], [9.755, 8.312, 8.629], [3.654, 5.251, 3.188], [8.025, 3.817, 2.747], [5.153, 5.744, 10.636], [8.574, 8.28, 4.191], [6.693, 6.136, 7.003], [9.395, 11.138, 1.39], [9.973, 0.57, 5.724]], "N": [[2.09, 5.599, 5.409], [9.84, 4.029, 10.345], [3.039, 8.373, 3.17], [9.637, 6.766, 11.264], [4.449, 0.383, 0.156], [10.528, 3.707, 1.602], [4.0, 0.344, 8.393], [2.968, 2.731, 7.363], [2.582, 6.785, 7.836], [6.71, 10.239, 8.215], [10.66, 6.478, 6.617], [4.805, 7.106, 1.279], [2.008, 8.941, 6.336], [2.521, 8.953, 0.617], [1.726, 1.819, 9.274], [3.971, 2.932, 4.822], [1.567, 0.339, 6.766], [5.054, 9.696, 10.393], [8.503, 2.151, 0.491], [2.03, 1.08, 3.101], [7.651, 8.161, 1.361], [0.226, 6.161, 9.563], [2.154, 9.25, 9.248], [11.353, 1.842, 0.005]], "O": [[5.677, 2.504, 6.944], [2.369, 2.233, 0.336], [0.727, 10.631, 4.663], [8.914, 9.725, 6.596], [8.353, 10.891, 3.853], [9.58, 4.009, 6.752], [8.343, 5.781, 5.146], [5.183, 9.577, 1.54], [11.06, 1.1, 3.239], [2.569, 4.584, 9.469], [10.66, 4.695, 4.462], [10.269, 8.537, 1.689], [4.355, 2.428, 2.089], [4.37, 8.923, 7.822], [5.928, 8.107, 3.494], [0.531, 6.442, 0.996], [4.401, 4.823, 6.869], [9.32, 6.23, 2.37], [6.459, 8.965, 5.791], [7.442, 5.075, 11.392], [1.579, 11.393, 10.99], [6.306, 7.607, 9.039], [6.992, 11.227, 0.277], [0.628, 3.877, 7.892], [3.477, 10.762, 5.012], [0.293, 7.328, 3.654], [7.952, 1.866, 4.353], [5.067, 2.921, 11.247], [8.68, 5.869, 8.973], [7.085, 0.046, 6.058], [7.107, 1.512, 9.262], [5.785, 0.271, 3.725], [2.566, 6.907, 10.502], [1.391, 4.132, 2.752], [0.3, 8.368, 11.014], [0.458, 10.461, 2.145], [4.354, 7.028, 5.688]], "Si": [[2.773, 8.552, 7.835], [1.987, 10.599, 5.78], [1.895, 6.076, 9.262], [6.111, 8.046, 1.862], [1.241, 1.389, 10.827], [9.768, 5.283, 5.711], [7.253, 0.429, 4.347], [9.991, 2.923, 0.128], [7.315, 10.005, 6.668], [5.664, 9.078, 8.914], [3.318, 6.009, 6.454], [5.506, 10.585, 0.217], [2.571, 1.1, 7.847], [8.762, 5.381, 10.576], [3.744, 8.411, 1.621], [0.772, 0.008, 3.297], [1.982, 3.346, 8.588], [11.334, 6.773, 11.097], [1.942, 8.435, 10.691], [9.123, 7.426, 1.249], [4.035, 1.983, 0.561], [4.317, 3.195, 6.429]], "Zr": [[0.742, 2.434, 1.903], [10.443, 4.754, 8.442], [4.415, 8.818, 4.715], [0.84, 8.52, 2.002], [3.998, 1.272, 3.74], [6.809, 1.671, 11.166], [5.969, 0.735, 7.896], [0.828, 7.139, 5.6], [3.334, 10.891, 10.069], [11.206, 5.321, 2.591]]}}, "structure_relaxed_by_dft": {"cubic_cell_side_angstrom": 11.533, "positions_angstrom": {"Ba": [[1.103, 3.093, 5.331], [9.103, 8.448, 8.988], [3.691, 5.185, 3.167], [8.025, 3.866, 2.758], [5.169, 5.738, 10.608], [8.633, 8.243, 4.212], [6.646, 6.199, 6.962], [9.377, 11.157, 1.448], [9.988, 0.547, 5.75]], "N": [[2.049, 5.608, 5.381], [9.821, 4.01, 10.308], [3.045, 8.367, 3.17], [9.622, 6.731, 11.243], [4.473, 0.431, 0.174], [10.525, 3.712, 1.571], [4.01, 0.301, 8.314], [2.969, 2.726, 7.373], [2.593, 6.772, 7.822], [6.747, 10.259, 8.207], [10.644, 6.387, 6.556], [4.812, 7.094, 1.269], [2.106, 8.945, 6.322], [2.515, 8.935, 0.624], [1.773, 1.753, 9.281], [3.908, 2.906, 4.824], [1.559, 0.344, 6.719], [5.045, 9.739, 10.378], [8.497, 2.147, 0.501], [2.045, 1.053, 3.05], [7.642, 8.182, 1.28], [0.248, 6.126, 9.543], [2.222, 9.263, 9.234], [11.324, 1.811, 11.53]], "O": [[5.676, 2.525, 6.918], [2.355, 2.244, 0.336], [0.761, 10.572, 4.631], [8.908, 9.702, 6.599], [8.36, 10.847, 3.87], [9.594, 3.935, 6.726], [8.281, 5.712, 5.139], [5.171, 9.568, 1.536], [11.073, 1.105, 3.275], [2.582, 4.565, 9.458], [10.568, 4.617, 4.391], [10.246, 8.539, 1.651], [4.325, 2.47, 2.114], [4.451, 8.8, 7.853], [5.964, 8.083, 3.48], [0.517, 6.441, 0.98], [4.379, 4.822, 6.838], [9.302, 6.238, 2.366], [6.448, 8.951, 5.79], [7.429, 5.048, 11.418], [1.603, 11.355, 11.042], [6.498, 7.708, 9.104], [7.003, 11.214, 0.271], [0.592, 3.79, 7.949], [3.503, 10.785, 4.977], [0.263, 7.333, 3.657], [7.995, 1.856, 4.323], [5.03, 2.975, 11.25], [8.612, 5.839, 8.971], [7.069, 0.056, 6.027], [7.049, 1.543, 9.288], [5.812, 0.289, 3.669], [2.582, 6.911, 10.478], [1.387, 4.121, 2.757], [0.304, 8.368, 10.98], [0.424, 10.454, 2.119], [4.355, 7.004, 5.646]], "Si": [[2.829, 8.532, 7.832], [2.019, 10.585, 5.755], [1.909, 6.062, 9.246], [6.12, 8.039, 1.845], [1.23, 1.357, 10.829], [9.726, 5.207, 5.673], [7.271, 0.432, 4.324], [9.981, 2.918, 0.106], [7.311, 10.01, 6.637], [5.699, 9.113, 8.933], [3.294, 6.008, 6.413], [5.503, 10.596, 0.232], [2.58, 1.083, 7.802], [8.742, 5.331, 10.57], [3.739, 8.389, 1.616], [0.786, 11.523, 3.279], [1.979, 3.306, 8.612], [11.321, 6.767, 11.05], [1.951, 8.445, 10.668], [9.105, 7.415, 1.228], [4.016, 2.018, 0.585], [4.295, 3.196, 6.417]], "Zr": [[0.727, 2.431, 1.898], [10.421, 4.794, 8.396], [4.418, 8.799, 4.687], [0.814, 8.509, 1.978], [3.989, 1.239, 3.736], [6.78, 1.689, 11.2], [5.971, 0.767, 7.869], [0.797, 7.166, 5.609], [3.322, 10.932, 10.043], [11.201, 5.318, 2.579]]}}, "run_times": ["melt and quench on the learned potential PET-MAD-S 1.6 (with VASP's single points, to correct its pressure), 6 runs (99 to 102 atoms): 7,110 to 8,377 s each on 4 vCPUs (AMD EPYC).", "r²SCAN+rVV10 relaxation in VASP, 6 runs (99 to 102 atoms): 477 to 1,434 s each on 16 vCPUs (AMD EPYC, Intel Xeon).", "r²SCAN response to a field in VASP, 4 runs (99 to 102 atoms): 833 to 2,548 s each on 16 vCPUs (AMD EPYC, Intel Xeon).", "r²SCAN+rVV10 force constants in VASP, 4 runs (99 to 102 atoms): 375 to 660 s each on 16 vCPUs (AMD EPYC, Intel Xeon).", "r²SCAN+rVV10 elastic constants in VASP, 6 runs (99 to 102 atoms): 794 to 1,324 s each on 16 vCPUs (AMD EPYC, Intel Xeon).", "HSE06 levels in VASP, 4 runs (99 to 102 atoms): 221 to 475 s each on 16 vCPUs (AMD EPYC, Intel Xeon).", "r²SCAN optical spectrum in VASP, 4 runs (99 to 102 atoms): 635 to 1,166 s each on 16 vCPUs (AMD EPYC)."]}